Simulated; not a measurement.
{"material": "amorphous SiO₂/largely crystalline HfO₂ with an oxide layer of 75% Ge and 25% Al", "family": "dipole layers between amorphous silica and largely crystalline hafnia", "design": {"dopant": "Ge", "codopant": "Al", "share": 25}, "added_cations_1e14_per_cm2": {"Al": 1.81, "Ge": 5.44}, "method": "Learned potentials made this structure. NEP89 quenched the two films, and PET-MAD relaxed them, and then, with every mass set to 25 u, melted the middle of the stack at 5000 K, held it at 3200 K for 4.5 ps, cooled it to 1400 K in 9 ps and then to 100 K, and relaxed it. r²SCAN at 500 eV (PAW, Γ point, dipole correction) then relaxed it for up to 12 steps, towards 0.12 eV/Å. Atoms tagged 0 stayed where the potentials put them, and those tagged 2 moved as one body. The undoped stacks' and crystalline oxides' values were calculated beforehand in the DFT code, with the same PAW files. A threshold shift is the vacuum step of a blank, which is the same stack with a layer of HfO₂, less this stack's.", "check_against_measurements": "This method missed its check: for six elements, differences between mean shifts were 0.32 V off, where 0.25 was allowed and predicting no change gives 0.44. That supports a large change's direction, and not its size. The other quantities are unchecked. Measured with Al alone, in other stacks: +40 mV for each 10¹⁴/cm² (Suarez-Segovia et al., IEEE Electron Device Letters), and +0.12 V for 0.56 nm of its oxide (Zheng et al., IEEE Transactions on Electron Devices, 2022). No measured shift was compared for Ge.", "limits": "There is no silicon channel, gate metal or fixed charge, and the layer was put at the interface by hand. The potentials have no explicit long-range electrostatics. PET-MAD's energies favour large dipoles more than r²SCAN's do, so it probably exaggerates differences between layers. The slab's free faces can set its gap. The melt's height is fixed by an assumed volume for each oxide, which the added thickness mostly repeats.", "note": "This is one small glass. Its step scatters from glass to glass by 0.6 to 1.2 V, depending on the layer, so only the mean of many is a prediction. A state's shares are as the DFT code divides it among the atoms, and another division would give other shares.", "zero_of_the_shifts": "The blank only adds HfO₂ to HfO₂, which should shift nothing, yet its vacuum step lies 0.26 ± 0.05 V from that of the stack with no layer, for an unknown cause. So the zero of these shifts is unsure by about that much, and those from the blank were mostly more negative than the measured ones.", "threshold_shift_of_all_cells_V": {"mean": 0.017, "standard_error": 0.077, "cells": 126, "mean_from_the_stack_with_no_layer": 0.277}, "r2SCAN": {"vacuum_step_hafnia_less_silica_eV": -2.664, "slab_gap_eV": 3.947, "highest_filled_state_shares": {"O": 0.95, "Si": 0.03, "Hf": 0.0, "Ge": 0.0, "Al": 0.02}, "lowest_empty_state_shares": {"O": 0.39, "Si": 0.0, "Hf": 0.61, "Ge": 0.0, "Al": 0.0}, "threshold_shift_V": 0.665, "largest_force_left_eV_per_angstrom": 0.088, "dopants": {"Al": {"effective_coordination_number": 3.89, "oxygen_bond_angstrom": 1.749, "share_of_its_oxygens_on_Si": 0.43, "share_of_its_oxygens_on_Hf": 0.43}, "Ge": {"effective_coordination_number": 4.23, "oxygen_bond_angstrom": 1.775, "share_of_its_oxygens_on_Si": 0.26, "share_of_its_oxygens_on_Hf": 0.57}}, "Si_O_Si_bridges": 43, "oxygens_on_one_Si": 10, "O_O_bonds": 0}, "HSE06_on_that_structure": {"vacuum_step_hafnia_less_silica_eV": -2.837, "slab_gap_eV": 5.015}, "structure_from_the_learned_potentials": {"cell_angstrom": [10.5, 10.5, 29.0], "elements": "O O O O Si O O Si O O O Si O O Si O O Si O O O O O O O O O O Si O Si O Si O O Si O Si O O O O Si O Si O O Si O O Si Si Si O O Si O O O O O Si Si O Si Si O Si Si Si O O O O O O O O O O O Hf Hf O Hf Hf O O O O O O O O O O O O O Hf O Hf O Hf O O O Hf O O O O Hf O O O O O Hf O Hf O Hf Hf Hf Hf Hf Hf Hf Hf O O O Hf Hf O O Hf O O O Hf O Hf O O O Ge O Ge O Ge O O O Ge O O O O Al O Al O O Ge Ge", "tags": "10111101010011110011001101001001100010001001010101010111000000010100100111211111222121211122212122222212121112221111221211211111212212222222111211111111111111111111111", "positions_angstrom": [[0.947, 2.001, 9.807], [8.316, 8.392, 5.488], [4.538, 5.383, 9.744], [1.709, 0.808, 12.024], [1.083, 2.185, 11.411], [9.228, 4.915, 12.728], [6.318, 6.711, 5.309], [3.351, 4.08, 12.224], [1.421, 1.264, 5.563], [5.702, 1.673, 10.164], [6.534, 1.057, 5.988], [5.37, 5.598, 6.001], [3.851, 7.054, 16.691], [6.062, 9.54, 10.38], [9.139, 1.145, 15.43], [3.553, 8.249, 14.277], [9.181, 1.003, 5.63], [1.27, 0.757, 8.86], [0.299, 1.006, 15.42], [5.877, 1.267, 12.749], [0.269, 9.429, 5.764], [5.67, 9.144, 5.796], [10.168, 2.529, 12.136], [3.149, 7.24, 9.437], [2.613, 5.385, 7.604], [7.103, 7.258, 11.296], [7.86, 4.992, 8.166], [8.038, 2.604, 7.346], [6.063, 8.468, 11.625], [3.978, 0.631, 5.764], [2.709, 4.539, 6.22], [9.229, 6.322, 9.946], [3.901, 6.536, 10.767], [3.137, 3.019, 6.517], [5.168, 0.045, 8.062], [8.206, 8.943, 8.388], [1.305, 9.934, 9.792], [0.126, 0.5, 6.147], [1.202, 4.577, 5.628], [2.591, 0.856, 7.933], [2.145, 3.382, 11.448], [9.595, 8.329, 7.81], [6.825, 8.054, 6.071], [6.353, 9.106, 13.075], [2.78, 1.459, 6.432], [4.655, 7.682, 11.577], [8.992, 4.563, 5.826], [8.644, 7.496, 10.87], [10.44, 6.802, 5.836], [7.474, 3.104, 11.745], [10.389, 5.257, 6.308], [2.247, 10.043, 11.124], [3.793, 6.082, 8.445], [4.42, 1.562, 17.873], [9.355, 3.827, 10.144], [5.99, 2.39, 11.638], [3.939, 5.173, 5.332], [8.042, 10.459, 7.823], [7.034, 8.044, 7.7], [0.086, 0.824, 7.759], [4.993, 6.322, 7.402], [9.786, 8.22, 6.194], [7.77, 4.099, 6.816], [8.551, 8.862, 9.971], [9.235, 4.966, 9.035], [5.13, 0.201, 9.728], [6.305, 4.276, 6.158], [5.329, 0.082, 6.438], [9.011, 3.62, 11.735], [7.97, 1.132, 6.711], [10.423, 5.112, 7.943], [3.694, 10.442, 10.483], [5.128, 2.509, 15.16], [9.855, 3.602, 20.139], [5.779, 7.032, 23.636], [9.944, 6.959, 20.118], [4.578, 3.37, 19.961], [7.058, 5.168, 17.06], [9.164, 1.716, 18.414], [2.058, 8.719, 12.033], [8.541, 1.781, 21.874], [1.821, 8.778, 23.263], [4.408, 0.029, 22.163], [7.181, 10.396, 19.191], [9.655, 3.531, 22.163], [6.121, 5.332, 19.59], [5.82, 5.276, 21.68], [4.743, 5.262, 18.11], [9.472, 7.656, 12.27], [4.62, 7.073, 20.037], [8.221, 7.027, 23.689], [2.969, 0.029, 23.687], [3.292, 5.279, 21.875], [3.055, 3.766, 16.559], [0.528, 7.031, 23.635], [0.981, 3.424, 18.335], [5.779, 3.528, 23.638], [0.571, 8.777, 21.678], [2.969, 3.528, 23.691], [1.821, 5.278, 23.263], [8.22, 0.028, 23.687], [7.073, 8.778, 23.264], [2.451, 5.149, 19.354], [1.821, 1.776, 23.263], [0.911, 8.889, 14.866], [0.569, 5.279, 21.676], [2.291, 1.523, 19.266], [0.394, 8.548, 19.337], [9.145, 8.584, 18.073], [3.292, 1.78, 21.874], [8.543, 8.778, 21.874], [8.541, 5.28, 21.873], [8.381, 6.861, 16.954], [0.987, 10.086, 17.764], [6.736, 2.094, 17.529], [2.97, 3.815, 13.774], [8.22, 3.53, 23.69], [5.819, 1.771, 21.681], [3.131, 6.881, 18.545], [0.569, 1.77, 21.679], [3.027, 3.372, 18.443], [9.083, 6.668, 15.123], [7.072, 1.777, 23.265], [5.95, 8.756, 19.553], [4.667, 8.786, 15.775], [0.372, 5.256, 19.344], [0.309, 1.919, 19.545], [8.291, 3.457, 17.581], [4.406, 3.53, 22.167], [5.897, 1.846, 19.433], [2.969, 7.028, 23.688], [5.82, 8.776, 21.68], [7.139, 3.617, 19.47], [9.658, 0.03, 22.162], [7.072, 5.278, 23.265], [3.292, 8.779, 21.873], [0.529, 3.531, 23.632], [4.407, 7.031, 22.164], [5.779, 0.03, 23.636], [0.528, 0.029, 23.635], [5.816, 10.46, 15.457], [3.166, 10.393, 18.435], [7.028, 7.07, 19.085], [9.658, 7.029, 22.161], [9.37, 5.298, 17.88], [4.678, 0.066, 20.031], [8.308, 0.718, 14.139], [8.736, 10.412, 18.282], [1.052, 6.537, 13.644], [5.438, 5.954, 16.544], [9.933, 10.403, 19.886], [4.022, 3.802, 15.115], [3.038, 10.164, 16.309], [4.805, 9.105, 17.939], [2.477, 8.705, 19.357], [9.789, 6.415, 13.49], [6.38, 7.483, 16.26], [4.832, 3.528, 11.879], [1.106, 6.944, 18.208], [8.59, 0.042, 16.542], [6.684, 0.176, 13.788], [3.188, 5.673, 11.924], [5.538, 1.454, 16.408], [5.018, 5.253, 15.032], [8.865, 2.697, 15.88], [1.932, 8.06, 13.658], [1.236, 10.155, 15.992]]}, "structure_after_r2SCAN": {"cell_angstrom": [10.5, 10.5, 29.0], "elements": "O O O O Si O O Si O O O Si O O Si O O Si O O O O O O O O O O Si O Si O Si O O Si O Si O O O O Si O Si O O Si O O Si Si Si O O Si O O O O O Si Si O Si Si O Si Si Si O O O O O O O O O O O Hf Hf O Hf Hf O O O O O O O O O O O O O Hf O Hf O Hf O O O Hf O O O O Hf O O O O O Hf O Hf O Hf Hf Hf Hf Hf Hf Hf Hf O O O Hf Hf O O Hf O O O Hf O Hf O O O Ge O Ge O Ge O O O Ge O O O O Al O Al O O Ge Ge", "tags": "10111101010011110011001101001001100010001001010101010111000000010100100111211111222121211122212122222212121112221111221211211111212212222222111211111111111111111111111", "positions_angstrom": [[0.915, 1.981, 9.807], [8.316, 8.392, 5.488], [4.55, 5.356, 9.725], [1.741, 0.781, 11.997], [1.094, 2.154, 11.396], [9.224, 4.884, 12.654], [6.318, 6.711, 5.309], [3.374, 4.024, 12.136], [1.421, 1.264, 5.563], [5.724, 1.667, 10.08], [6.534, 1.057, 5.988], [5.37, 5.598, 6.001], [4.123, 6.953, 16.375], [6.076, 9.547, 10.441], [9.372, 1.021, 15.114], [3.664, 8.069, 14.052], [9.181, 1.003, 5.63], [1.27, 0.757, 8.86], [0.531, 0.902, 15.08], [5.99, 1.135, 12.586], [0.269, 9.429, 5.764], [5.67, 9.144, 5.796], [10.189, 2.505, 12.131], [3.146, 7.222, 9.445], [2.613, 5.385, 7.604], [7.145, 7.267, 11.341], [7.86, 4.992, 8.166], [8.038, 2.604, 7.346], [6.053, 8.426, 11.632], [3.978, 0.631, 5.764], [2.709, 4.539, 6.22], [9.224, 6.315, 9.948], [3.91, 6.497, 10.739], [3.137, 3.019, 6.517], [5.168, 0.045, 8.062], [8.206, 8.943, 8.388], [1.309, 9.919, 9.765], [0.126, 0.5, 6.147], [1.202, 4.577, 5.628], [2.591, 0.856, 7.933], [2.153, 3.359, 11.366], [9.595, 8.329, 7.81], [6.825, 8.054, 6.071], [6.246, 8.987, 13.167], [2.78, 1.459, 6.432], [4.671, 7.636, 11.535], [8.992, 4.563, 5.826], [8.67, 7.507, 10.851], [10.44, 6.802, 5.836], [7.492, 3.079, 11.702], [10.389, 5.257, 6.308], [2.264, 10.022, 11.076], [3.793, 6.082, 8.445], [4.668, 1.469, 17.608], [9.377, 3.801, 10.111], [6.035, 2.339, 11.554], [3.939, 5.173, 5.332], [8.042, 10.459, 7.823], [7.034, 8.044, 7.7], [0.086, 0.824, 7.759], [4.993, 6.322, 7.402], [9.786, 8.22, 6.194], [7.77, 4.099, 6.816], [8.547, 8.871, 9.972], [9.235, 4.966, 9.035], [5.148, 0.182, 9.709], [6.305, 4.276, 6.158], [5.329, 0.082, 6.438], [9.031, 3.576, 11.686], [7.97, 1.132, 6.711], [10.423, 5.112, 7.943], [3.713, 10.431, 10.459], [5.311, 2.408, 14.885], [10.115, 3.466, 19.816], [6.056, 6.9, 23.311], [10.204, 6.837, 19.797], [4.86, 3.276, 19.665], [7.259, 5.042, 16.867], [9.419, 1.599, 18.107], [2.083, 8.672, 11.936], [8.818, 1.648, 21.549], [2.098, 8.645, 22.937], [4.685, -0.103, 21.838], [7.428, 10.295, 18.874], [9.932, 3.398, 21.838], [6.376, 5.186, 19.24], [6.096, 5.143, 21.355], [4.956, 5.138, 17.805], [9.543, 7.656, 12.224], [4.876, 6.956, 19.705], [8.498, 6.894, 23.364], [3.246, -0.104, 23.362], [3.569, 5.147, 21.55], [3.292, 3.675, 16.33], [0.805, 6.898, 23.309], [1.241, 3.3, 18.037], [6.056, 3.396, 23.313], [0.848, 8.644, 21.352], [3.246, 3.396, 23.365], [2.098, 5.146, 22.937], [8.497, -0.104, 23.362], [7.35, 8.645, 22.939], [2.699, 5.047, 19.058], [2.098, 1.644, 22.938], [1.049, 8.715, 14.746], [0.846, 5.147, 21.351], [2.559, 1.393, 18.986], [0.662, 8.43, 19.034], [9.397, 8.487, 17.805], [3.569, 1.648, 21.549], [8.82, 8.646, 21.548], [8.818, 5.147, 21.547], [8.582, 6.768, 16.79], [1.23, 10.039, 17.488], [6.977, 2.026, 17.233], [3.005, 3.731, 13.682], [8.497, 3.398, 23.365], [6.096, 1.638, 21.356], [3.376, 6.765, 18.209], [0.846, 1.637, 21.353], [3.286, 3.257, 18.186], [9.256, 6.589, 14.978], [7.349, 1.644, 22.94], [6.174, 8.647, 19.209], [4.957, 8.661, 15.366], [0.63, 5.128, 19.027], [0.582, 1.783, 19.227], [8.567, 3.337, 17.282], [4.683, 3.397, 21.842], [6.177, 1.727, 19.132], [3.246, 6.896, 23.363], [6.097, 8.644, 21.355], [7.407, 3.479, 19.198], [9.935, -0.103, 21.836], [7.349, 5.146, 22.94], [3.569, 8.646, 21.548], [0.806, 3.398, 23.307], [4.684, 6.898, 21.839], [6.056, -0.103, 23.311], [0.805, -0.104, 23.309], [6.055, 10.406, 15.3], [3.422, 10.277, 18.1], [7.279, 6.964, 18.76], [9.934, 6.897, 21.836], [9.61, 5.166, 17.597], [4.934, -0.076, 19.713], [8.496, 0.584, 13.85], [8.997, 10.303, 17.981], [1.148, 6.389, 13.458], [5.675, 5.841, 16.246], [10.179, 10.282, 19.593], [4.221, 3.707, 14.872], [3.274, 10.075, 15.98], [5.059, 8.999, 17.588], [2.737, 8.592, 19.027], [9.888, 6.349, 13.35], [6.629, 7.354, 15.966], [4.855, 3.443, 11.844], [1.354, 6.833, 17.89], [8.866, -0.083, 16.24], [6.836, 0.108, 13.644], [3.231, 5.625, 11.903], [5.749, 1.401, 16.156], [5.268, 5.117, 14.737], [9.09, 2.57, 15.571], [2.03, 7.904, 13.502], [1.471, 10.077, 15.711]]}, "run_times": ["melt and quench of 2 cells with the learned potential PET-MAD, 64 runs (167 atoms): 1,915 to 5,042 s each on 4 vCPUs (AMD EPYC, Intel Xeon).", "r²SCAN relaxation, 128 runs (167 atoms): 102 to 1,306 s each on 16 vCPUs (AMD EPYC, Intel Xeon).", "HSE06 single point, 4 runs (167 atoms): 376 to 426 s each on 16 vCPUs (AMD EPYC)."]}